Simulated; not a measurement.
{"formula": "Fe4NiIr7", "space_group": "P-3m1", "property": "plasma frequency and Fermi velocity", "method": {"name": "r²SCAN", "program": "The DFT code and BoltzTraP2 26.3.1", "known_error": "In our tests on 28 metals, its plasma frequencies missed the measured ones by 13% in the median and were mostly too high, most of all in the magnets Fe and FeSn, at 1.7 and 2.6 times the measured."}, "notes": ["BoltzTraP2 interpolated the bands from 2740 irreducible k-points. The sums over the Fermi surface are at 300 K, without spin–orbit coupling. The plasma frequency is Drude's, unscreened. All electrons are taken to have one mean free path λ, which isn't calculated. Correlations that make electrons heavier are left out.", "These are the figures of the magnetic order that is given, and can change much with that order.", "The remaining notes are on the crystal's structure and ground state.", "r²SCAN puts the magnetic metals Cr, Fe and Co too low in energy beside many of their compounds, so one that has been made can seem unstable, most of all where that element is among its competing phases.", "r²SCAN can give a metal moments that are too large, or that the real one lacks, and can choose the wrong order."], "caution": "The crystal's structure or ground state is in some doubt; see the notes after the results.", "values": {"plasma_frequency_eV": 5.57, "rms_fermi_velocity_1e5_m_per_s": 4.24, "resistivity_times_mean_free_path_1e-16_ohm_m2": 7.97, "lowest_plasma_frequency_eV": 2.16, "highest_plasma_frequency_eV": 6.65, "resistivity_times_mean_free_path_along_best_axis_1e-16_ohm_m2": 5.86, "resistivity_times_mean_free_path_along_worst_axis_1e-16_ohm_m2": 28.5, "spin_polarisation_of_current_percent": 5}, "structure": {"cell": {"a": 2.691, "c": 25.615}, "sites": [["Fe", "2d", "1/3", "2/3", 0.1636], ["Fe", "2d", "1/3", "2/3", 0.4173], ["Ni", "1a", 0, 0, 0], ["Ir", "1b", 0, 0, 0.5], ["Ir", "2c", 0, 0, 0.2453], ["Ir", "2d", "1/3", "2/3", 0.6646], ["Ir", "2d", "1/3", "2/3", 0.9186]], "relaxed_in": "r²SCAN", "starting_structure": "a calculated one from the Alexandria database"}, "ground_state": {"method": "r²SCAN", "program": "dft", "energy_above_hull_meV_per_atom": 91, "magnetic_order": "ferrimagnetic"}, "notes_on_the_results": {"notes": ["The plasma frequency is 6.65 eV in the ab plane and 2.16 along c, with a root mean square of 5.57.", "The resistivity times λ is 5.86 × 10⁻¹⁶ Ω m² in the ab plane and 28.5 along c, with a harmonic mean of 7.97.", "The mean plasma frequency is 4.05 eV for the majority spin and 3.83 eV for the minority spin, which add in squares. In these sums the two spins have 0.40 and 0.48 states per eV and atom, with root-mean-square velocities of 4.56 and 3.96 × 10⁵ m/s. With one relaxation time, the current's spin polarisation is 5%, in favour of the majority spin.", "The remaining notes are on the crystal's structure and ground state.", "In its magnetic order, a distortion shifts atoms by up to 0.02 Å, which is averaged out in the structure that is given."]}, "run_times": {"this_property": ["r²SCAN single point with band energies, 18 runs (12 atoms, 648 k-points, spin-polarised): from 65 s (bands at 147 k-points) to 3.8 min (bands at 345 k-points) on 16 vCPUs, summing to 36 min.", "BoltzTraP2, band interpolation and Boltzmann transport, 5 runs (12 atoms, 38 bands): from 21 s (61 irreducible k-points) to 78 s (2,740 irreducible k-points) on 4 vCPUs (Intel Xeon), summing to 3.0 min.", "Together these used 9.8 vCPU-hours."]}}